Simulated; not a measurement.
{"formula": "MgGeO3", "space_group": "Cmcm", "property": "point defect", "of": {"defect": "Yb on Mg's site"}, "method": {"name": "r²SCAN supercell at one k-point, searched from several starting structures in PBEsol, corrected for its size, and set against HSE06's band edges", "program": "VASP 6.6.1, with our DFT code for the band edges and the permittivity, and pydefect 0.10.1 for the correction", "known_error": "Levels of a 4f shell weren't checked against measurement, but in r²SCAN Eu's lay 1.1 and 2.9 eV nearer the valence band, in two crystals, than an empirical model of spectra puts them; formation energies were 0.5 eV off for Schottky and Frenkel pairs, nearly all in halides, and a like calculation of neutral oxygen vacancies was 0.8 eV off."}, "notes": ["Charges from +2 to −2 were calculated, in a supercell of 120 atoms whose images lie 10.9 Å apart. There, at one mean-value k-point, away from Γ, VASP relaxed 17 defect structures with PBEsol, and then, with r²SCAN, the best at each charge that the defect held. A relaxation stops, often at its first step in the second functional, once it is predicted to gain under 4 meV more in the first or 8 meV in the second, and that gain is counted. One that runs out of steps may have up to 50 meV left. The size correction (after Kumagai and Oba) uses a static permittivity of 11 to 36 by axis.", "An electron that might trap itself beside it wasn't sought. Only the nearest neighbours are listed, so longer bonds may be left out.", "The remaining notes are on the crystal's structure and ground state.", "The gap in r²SCAN is typically 20 to 30% too narrow, by our tests."], "caution": "Some of these results are doubtful; see the notes after them.", "structure": {"cell": {"a": 2.809, "b": 9.342, "c": 6.931}, "sites": [["Mg", "4c", 0, 0.26, 0.25], ["Ge", "4a", 0, 0, 0], ["O", "4c", 0, 0.9169, 0.25], ["O", "8f", 0, 0.3691, 0.5599]], "relaxed_in": "r²SCAN", "starting_structure": "a calculated one from the Materials Project"}, "values": {"stable_charges": null, "transition_levels": null, "formation_energy_with_fermi_level_at_valence_band_top_eV": null, "formation_energy_with_fermi_level_in_mid_gap_eV": null}, "ground_state": {"method": "r²SCAN", "program": "our DFT code", "energy_above_hull_meV_per_atom": 140, "magnetic_order": "none"}, "notes_on_the_results": {"notes": ["The band edges are HSE06's, by our DFT code, 4.7 eV apart. Aligned by the mean electrostatic potential, HSE06's valence-band top lies 0.85 eV below r²SCAN's, and its conduction-band bottom 0.23 eV above r²SCAN's, whose gap is 3.65 eV with the supercell's settings. Unless it is said below, a deep level stays put while those edges move, so its depth changes by that edge's shift.", "The defect's levels aren't settled, since at a charge of +2, +1, −1 and −2 a run didn't finish or didn't settle.", "The study goes on without counting those runs of the defect, so none of the numbers below is settled. That leaves no calculated state at a charge of +2 and −1, though one there may be stable. It may lie far lower, so any formation energy below may be far too high, and any charge beyond those that were calculated is a guess. As the Fermi level rises through the gap, the defect's charge goes from +1 to 0. (+1/0) lies 4.03 eV above the valence-band top and 0.70 eV below the conduction-band bottom.", "At a charge of 0, it has 8 O at 2.23 to 2.44 Å, where Mg had 8 O at 2.03 to 2.38 Å. At a charge of +1, with one unpaired electron and 95% of the atoms' spin on one Yb, it has 8 O at 2.16 to 2.38 Å, where Mg had 8 O at 2.03 to 2.38 Å.", "Formation energy, not settled: −0.10 eV with the Fermi level in mid-gap (−2.46 eV at the valence-band top and 1.57 eV at the conduction-band bottom), under the conditions of growth that favour the defect most, with chemical potentials, counted from the elements at 0 K, of −5.16 eV for Yb and −3.53 eV for Mg, in equilibrium with elemental Ge, solid GeO₂ from the Materials Project, solid Mg₂GeO₄ from the Materials Project and solid Yb₂Ge₂O₇ from the Materials Project. Where the energy is below zero, the defect would form until it had moved the Fermi level. These energies put the crystal 132 meV per atom above its competing phases of other formulas, so it is taken as level with them, which narrows the chemical potentials' range or fixes them.", "At a charge of 0 the defect can capture a hole from the valence-band top, which frees 4.03 eV. Its luminescence isn't settled, since its levels aren't, so these numbers are only for information. The atoms then move, by 1.0 amu^½ Å in mass-weighted distance, and give 0.68 eV to phonons, so the emission peaks at 3.35 eV. Of that relaxation, 0.38 eV is the correction for the cell's size, mostly for the ions' polarisation beyond it. The motion and its forces are only those within the cell. By the forces that set off that motion, the phonons' mean energy is 81 meV, and so the Huang–Rhys factor is 8.4. That makes the band 0.55 eV wide at half its height in the cold, and 0.58 eV at 300 K. The two states' parabolas cross 4.1 eV up, which is the classical barrier to capture without light. Any error in HSE06's gap passes into these energies.", "At a charge of +2, +1, 0, −1 and −2 at least one starting structure didn't settle, or rearranged the whole cell, and is left out. Where Yb has a partly filled d or f shell, its levels are less sure, since r²SCAN misplaces such a shell. Spin–orbit coupling is left out, though it is strong in the f shell of Yb.", "The remaining notes are on the crystal's structure and ground state.", "The crystal lies 140 meV per atom above another structure of this formula, a measured one (COD 9000963) in space group C2/c."]}, "run_times": {"this_property": ["Our DFT code, r²SCAN single point (10 atoms, 120 k-points): 8 s on 4 vCPUs (AMD EPYC).", "Our DFT code, HSE06 single point with band energies (10 atoms, 81 k-points, bands at 4 k-points): 24 s on 16 vCPUs (AMD EPYC).", "Our DFT code, r²SCAN single point with band energies (10 atoms, 300 k-points, bands at 4 k-points): 18 s on 4 vCPUs (AMD EPYC).", "Our DFT code, r²SCAN DFPT Γ-point phonons, permittivity and Born charges with their ground state (10 atoms, 120 k-points, further k-points of its own for the field's response): 12 s on 16 vCPUs (AMD EPYC).", "pydefect, finite-size charge corrections, 10 runs: 2 to 3 s each on 4 vCPUs (AMD EPYC), summing to 25 s.", "Its runs, timed or not, include those on the perfect crystal, and any on an element, but not those behind its hull of competing phases."]}}